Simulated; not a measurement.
{"formula": "Ba2CoF6", "space_group": "I4/mmm", "property": "electric field gradients and quadrupole couplings", "method": {"name": "r²SCAN+U (U = 2.3 eV on Co)", "program": "dft", "known_error": "In our tests on 74 crystals, none a known magnet or with a U, 83 quadrupole couplings lay typically 10% from the measured ones, but small ones can be far off, and in four salts with nearly degenerate d orbitals Fe's Mössbauer splittings were mostly 1.6 to 3 times too large."}, "notes": ["The gradients are for atoms at rest. Vzz is the tensor's principal value of largest size. A coupling is the size of eQVzz/h, for the isotope's tabulated quadrupole moment Q (Stone, IAEA, INDC(NDS)-0833, 2021). A site's number counts its element's sites in the structure's order.", "The gradients are those of the magnetic state, whose order, uneven filling of the orbitals or slight distortion can give a site a gradient or an asymmetry that the structure's symmetry forbids. Where it makes a site's atoms differ, the largest is given. An NQR line leaves out the hyperfine field of that order, which would split it.", "The remaining notes are on the crystal's structure and ground state.", "In our tests on five chlorides and bromides, the gap in r²SCAN with a U was up to 1.5 eV too narrow. We have tested no fluoride, whose gap may be several eV too narrow.", "r²SCAN+U can choose the wrong magnetic order, or give one to a crystal that really has none."], "caution": "The crystal's structure or ground state is in some doubt; see the notes after the results.", "structure": {"cell": {"a": 4.116, "c": 16.069}, "sites": [["Ba", "4e", 0, 0, 0.3491], ["Co", "2a", 0, 0, 0], ["F", "4c", 0, 0.5, 0], ["F", "4d", 0, 0.5, 0.25], ["F", "4e", 0, 0, 0.1221]], "relaxed_in": "r²SCAN+U (U = 2.3 eV on Co)", "starting_structure": "a calculated one from the Materials Project"}, "values": {"sites": {"Ba": {"Vzz_1e21_V_per_m2": 1.42, "asymmetry": 0.01, "isotope": "137Ba", "quadrupole_coupling_size_MHz": 8.13, "highest_NQR_line_MHz": 4.06}, "Co": {"Vzz_1e21_V_per_m2": 9.78, "asymmetry": 0.44, "Vzz_axis": "at 62° to its shortest bond (to F)", "isotope": "59Co", "quadrupole_coupling_size_MHz": 99.4, "highest_NQR_line_MHz": 20.9}, "F1": {"Vzz_1e21_V_per_m2": 7.2, "asymmetry": 0.17}, "F2": {"Vzz_1e21_V_per_m2": 1.15, "asymmetry": 0.03}, "F3": {"Vzz_1e21_V_per_m2": 3.22, "asymmetry": 0.42}}}, "ground_state": {"method": "r²SCAN+U", "program": "dft", "energy_above_hull_meV_per_atom": 7, "magnetic_order": "antiferromagnetic"}, "notes_on_the_results": {"notes": ["By Löwdin's projections, Co's d orbitals hold 7.20 electrons, and dxy + dx²−y² − (dxz + dyz)/2 − dz² is +0.34, with z along the axis of Vzz. These counts move charge from anions to cations, so they compare only between sites with like neighbours, and to about 0.03 electron. A positive imbalance makes Vzz more positive, but uneven p orbitals, which aren't counted, often outweigh it.", "The remaining notes are on the crystal's structure and ground state.", "Another structure of this formula, one built by analogy with a form of Ba₂CuF₆, in space group Cmce, lies 5 meV per atom below the crystal.", "The electrons with a U may settle in several states, and this is the lowest that a search found in this cell."]}, "run_times": {"this_property": ["r²SCAN+U single point with electric field gradients (18 atoms, 160 k-points, spin-polarised): 72 s on 16 vCPUs (Intel Xeon).", "r²SCAN+U single point (18 atoms, 160 k-points, spin-polarised): 29 s on 16 vCPUs (AMD EPYC).", "Together these used 27 vCPU-minutes."]}}